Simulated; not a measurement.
{"formula": "Y4Te3S4", "space_group": "C2/m", "property": "dielectric response", "method": {"name": "r²SCAN perturbation theory for the field, and r²SCAN+rVV10 finite displacements for the vibrations, at 0 K", "program": "dft", "known_error": "In our tests against measurements, in r²SCAN, electronic permittivities of main-group and closed-shell compounds were typically 4% too high (65 crystals)."}, "notes": ["The indices and the reflectance, at normal incidence, hold well below the gap and above the vibrations, and the polarisability is by Clausius and Mossotti's relation. A single permittivity is a mean over directions, and the single index and the reflectance follow from the mean electronic permittivity. The principal indices are listed lowest first, and the birefringence is their spread.", "Tensors have x along a and y in the plane of a and b, and a Born tensor is that of the atom at its site's listed position, with a row for each direction of the field. An element's sites are numbered in the structure's order.", "The listed frequencies are harmonic, at Γ and transverse, with each degenerate set given once. Stability away from Γ wasn't calculated.", "The values leave out spin–orbit coupling.", "The remaining notes are on the crystal's structure and ground state.", "The gap in r²SCAN+rVV10 is typically 20 to 30% too narrow, by our tests."], "caution": "Some of these results are doubtful; see the notes after them.", "values": {"static_permittivity": null, "electronic_permittivity": 7.61, "ionic_permittivity": null, "refractive_index": 2.76, "principal_refractive_indices": [2.598, 2.689, 2.975], "birefringence": 0.376, "reflectance_below_the_gap": 0.219, "electronic_polarisability_Å3_per_formula_unit": 49.7, "static_permittivity_tensor": null, "electronic_permittivity_tensor": [[8.22, 0, -0.79], [0, 6.75, 0], [-0.79, 0, 7.86]], "born_charges_e": [{"site": "Y", "mean": 3.84, "tensor": [[3.77, -0.11, 0.43], [-0.14, 3.76, -0.2], [0.43, -0.19, 3.98]]}, {"site": "Te1", "mean": -2.88, "tensor": [[-2.97, 0, -0.32], [0, -2.64, 0], [-0.31, 0, -3.03]]}, {"site": "Te2", "mean": -0.9, "tensor": [[-0.2, 0, -1.26], [0, -1.67, 0], [-1.25, 0, -0.83]]}, {"site": "S1", "mean": -2.68, "tensor": [[-2.84, 0, 0.26], [0, -2.24, 0], [0.31, 0, -2.96]]}, {"site": "S2", "mean": -2.66, "tensor": [[-3.02, 0, 0.3], [0, -2.29, 0], [0.23, 0, -2.66]]}], "infrared_active_frequencies_cm-1": [3, 76, 85, 88, 96, 103, 146, 147, 184, 210, 227, 234, 258, 259, 323], "permittivity_that_each_adds": null, "other_optical_frequencies_cm-1": [69, 76, 100, 107, 118, 124, 169, 183, 198, 219, 221, 253, 259, 317, 327], "highest_polar_longitudinal_frequency_cm-1": 328}, "structure": {"cell": {"a": 6.714, "b": 13.805, "c": 6.7, "beta": 103.14}, "sites": [["Y", "8j", 0.2397, 0.3392, 0.7442], ["Te", "2a", 0, 0, 0], ["Te", "4i", 0.3674, 0, 0.6345], ["S", "4g", 0, 0.2826, 0], ["S", "4h", 0, 0.2115, 0.5]], "relaxed_in": "r²SCAN+rVV10", "starting_structure": "a calculated one, made by putting other elements into a structure from the Materials Project or the Crystallography Open Database and relaxing it with the learned potential PET-OMat"}, "ground_state": {"method": "r²SCAN+rVV10", "program": "dft", "energy_above_hull_meV_per_atom": 0, "magnetic_order": "none"}, "notes_on_the_results": {"notes": ["The static permittivity is too unsure to count as a result. A polar vibration, at 3 cm⁻¹, is too near zero to tell whether the crystal would distort, since for such a vibration a real frequency under 20 cm⁻¹ can't be told from an imaginary one. As calculated, the static permittivity would be 13.2 along b, and from 17.8 to 1073 in the plane of a and c, with a mean of 368. The polar vibrations' mean frequency, weighted by what each adds and taken over inverse squares, is only roughly 3 cm⁻¹.", "The lowest optical vibration's kinetic energy is 92% Te, and the highest one's 96% S.", "The structure's symmetry forbids piezoelectricity."]}, "run_times": {"this_property": ["r²SCAN+rVV10 finite-difference Γ-point phonons with their ground state (11 atoms, 60 k-points): 68 s on 16 vCPUs (AMD EPYC).", "r²SCAN DFPT permittivity and Born charges with their ground state (11 atoms, 60 k-points, 480-point k-mesh for the density and further k-points of its own for the field's response): 2.6 min on 16 vCPUs (AMD EPYC).", "Together these used 60 vCPU-minutes."]}}